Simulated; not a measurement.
{"formula": "C2O2Cl4", "space_group": "P2_1/c", "property": "refractive index and optical absorption", "method": {"name": "r²SCAN+rVV10 by independent particles, moved to HSE06's gap, without excitons, local fields, phonons or spin–orbit coupling", "program": "dft", "known_error": "In our tests on three crystals of molecules or rare-gas atoms the refractive index was 6 to 9% too high, partly because their relaxed cells are denser than the measured ones."}, "notes": ["The onsets rest on HSE06's gap, which is too narrow in such crystals, and leave out excitons, which lower a real edge and so take back much of that error, or reverse it. In our two tests, that gap lay 0.3 and 0.4 eV above the measured edge of absorption.", "Coordinates of k are in the reciprocal axes of the conventional cell.", "The remaining notes are on the crystal's structure and ground state.", "In a crystal of molecules, the gap in r²SCAN+rVV10 was typically 35 to 45% narrower than by G₀W₀ in our tests."], "structure": {"cell": {"a": 5.46, "b": 14.031, "c": 8.992, "beta": 113.01}, "sites": [["C", "4e", 0.06, 0.185, 0.4039], ["C", "4e", 0.1368, 0.5457, 0.2484], ["O", "4e", 0.0794, 0.0909, 0.3753], ["O", "4e", 0.1254, 0.7357, 0.1614], ["Cl", "4e", 0.0287, 0.073, 0.7476], ["Cl", "4e", 0.1951, 0.5983, 0.4377], ["Cl", "4e", 0.3575, 0.2797, 0.0537], ["Cl", "4e", 0.4258, 0.5482, 0.2048]], "relaxed_in": "r²SCAN+rVV10", "starting_structure": "a measured one from the Crystallography Open Database"}, "values": {"refractive_index_at_long_wavelengths": 1.67, "electronic_permittivity": 2.77, "refractive_index_at_589_nm": 1.68, "refractive_index_at_589_nm_by_polarisation": {"at 15° from c": 1.64, "along b": 1.69, "at 38° from a": 1.73}, "birefringence_at_long_wavelengths": 0.085, "birefringence_at_589_nm": 0.089, "abbe_number": 51, "onset_of_direct_absorption_at_1_per_μm_eV": 6.36, "onset_above_band_gap_eV": 0.03, "onset_of_direct_absorption_at_10_per_μm_eV": 6.66, "direct_absorption_at_589_nm_per_μm": 0, "efficiency_of_an_ideal_solar_cell_0.5_μm_thick_by_direct_absorption_percent": 0.0}, "ground_state": {"method": "r²SCAN+rVV10", "program": "dft", "energy_above_hull_meV_per_atom": 91, "magnetic_order": "none"}, "notes_on_the_results": {"notes": ["Every transition is moved up by 1.17 eV, which makes the least direct gap 6.33 eV, as in HSE06. That is also its band gap.", "The transition across r²SCAN+rVV10's least direct gap, at the zone-boundary point k = (0.5, 0, 0), is weak: its Kane energy 2|p|²/m is 0.11 eV, as a mean over polarisations. That is summed over the 3 transitions within about 0.03 eV of the lowest. The first transition at that point whose mean Kane energy is 1 eV or more lies 1.10 eV higher.", "Some polarisation reaches 1 per μm at 6.34 eV, and at 6.52 eV all of them do, a spread of 0.18 eV. The first polarisation lies at 8° from a and the last at 11° from c, 86° apart.", "Up to 13 eV, the mean ε₂, smoothed by 0.1 eV, has peaks of 3.4 at 8.6 eV, 2.7 at 10.3 eV and 3.3 at 11.4 eV.", "The remaining notes are on the crystal's structure and ground state.", "Its volume ends 5% smaller than in the measured structure from which it began. The calculation leaves out thermal and zero-point expansion.", "An estimate puts this formula's other structure higher. It rests on a stored DFT result in the DFT code's r²SCAN, shifted by a fit to the scale of the DFT code's r²SCAN+rVV10. Only the shift depends on a structure that a learned potential relaxed."]}, "run_times": {"this_property": ["HSE06 single point with band energies (32 atoms, 12 k-points, bands at 6 k-points): 22 s on 32 vCPUs (Intel Xeon).", "r²SCAN+rVV10 single point with independent-particle optics (32 atoms, 30 k-points, 218 bands, k·p interpolation between the k-points): 28 s on 16 vCPUs (AMD EPYC).", "r²SCAN+rVV10 single point with independent-particle optics (32 atoms, 30 k-points, 1 k-point for the optics, 72 empty bands): 27 s on 16 vCPUs (AMD EPYC).", "Together these used 26 vCPU-minutes."]}}